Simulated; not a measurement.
{"formula": "Tl2CrSnBr6", "space_group": "P-1", "property": "magnetic ground state among collinear orders", "method": {"name": "r²SCAN+U+rVV10 (U = 1 eV on Cr)", "program": "dft", "known_error": "On oxides and halides with a U in our tests, it told rightly whether a magnet has a net moment or is an antiferromagnet in 158 of 184, missed measured ordered moments by 0.3 μB on average, and gave an order to 10 of 11 that really have none. Its competing phases and elements may have used any of our builds. Put on one zero, their energies agreed within 0.13 meV per atom in nine of ten, but about one magnetic run in fifty ended in another state."}, "notes": ["The moments are spins alone, and a site's is that within a sphere whose radius is about 0.4 of its atom's shortest bond.", "The values with spin–orbit coupling rest on a further run, with no atom moved and the spins started along c. All the others leave it out.", "In our tests on five chlorides and bromides, the gap in r²SCAN with a U was up to 1.5 eV too narrow.", "With a U, an order of the d orbitals can distort a crystal far more than it really does."], "caution": "Some of these results are doubtful; see the notes after them.", "structure": {"cell": {"a": 7.4, "b": 7.468, "c": 7.741, "alpha": 61.23, "beta": 62.04, "gamma": 89.49}, "sites": [["Tl", "2i", 0.232, 0.7298, 0.5023], ["Cr", "1a", 0, 0, 0], ["Sn", "1e", 0.5, 0.5, 0], ["Br", "2i", 0.1557, 0.2962, 0.0107], ["Br", "2i", 0.2184, 0.2833, 0.5036], ["Br", "2i", 0.3261, 0.8628, 0.9533]], "relaxed_in": "r²SCAN+U+rVV10 (U = 1 eV on Cr)", "starting_structure": "a calculated one from the Alexandria database"}, "values": {"magnetic_order": "antiferromagnetic", "kind_of_order_is_decided_in_this_method": true, "net_moment_μB_per_formula_unit": 0.0, "site_moments_μB": {"Cr": [3.56, -3.56]}, "with_spin_orbit": {"sizes_of_spin_moments_μB": {"Cr": 3.56}}, "without_it_on_the_same_k_points": {"sizes_of_spin_moments_μB": {"Cr": 3.56}}, "list_of_orders": [{"order": "the ground state's order (spins opposed in all of the Cr–Cr pairs at 7.40 Å, none at 7.47 Å and all at 7.74 Å)", "energy_meV_per_magnetic_atom": -3.7}, {"order": "spins opposed in none of the Cr–Cr pairs at 7.40 Å, all at 7.47 Å and all at 7.74 Å", "energy_meV_per_magnetic_atom": -3.6}, {"order": "spins opposed in none of the Cr–Cr pairs at 7.40 Å, all at 7.47 Å and none at 7.74 Å", "energy_meV_per_magnetic_atom": -2.6}, {"order": "spins opposed in all of the Cr–Cr pairs at 7.40 Å, none at 7.47 Å and none at 7.74 Å", "energy_meV_per_magnetic_atom": -2.3}, {"order": "parallel spins", "energy_meV_per_magnetic_atom": 0}]}, "ground_state": {"method": "r²SCAN+U+rVV10", "program": "dft", "energy_above_hull_meV_per_atom": 49}, "notes_on_the_results": {"notes": ["By their coarse meshes of k-points, the list's energies can be several meV off.", "The crystal's relaxation began in space group R-3 with 10 atoms in the primitive cell, and didn't keep that symmetry.", "Spins are opposed in all of the Cr–Cr pairs at 7.40 Å and in none at 7.47 Å. The spins form alternating (101) layers, 6.2 Å apart. With its spins parallel, the net moment is 4.00 μB per formula unit, which counts the spin outside the spheres too.", "This is the lowest state found from 18 collinear starts. The list's distances and energies, per Cr, are from rougher runs with fewer k-points, on one structure close to the final one. With the two compared states relaxed and with the full k-points, this state lies 3.6 meV per Cr below parallel spins. The list leaves out further states.", "Parallel spins gain 158 meV per Cr on leaving the crystal's symmetry, under which the electrons share a degenerate level's orbitals equally. That comes from filling some of those orbitals rather than others, together with the distortion, and mostly from the filling if the atoms hardly move. The comparison of the orders allows for it.", "The electrons with a U may settle in several states, and this is the lowest that a search found in this cell. The orbitals with a U have less symmetry than the starting structure, and the atoms were free to follow."]}}